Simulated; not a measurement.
{"formula": "Ag2Mo2O7", "space_group": "P-1", "property": "effective masses", "method": {"name": "r²SCAN without spin–orbit coupling or phonons, as the bare bands' conductivity masses, averaged over each edge's carriers at 300 K", "program": "The DFT code and BoltzTraP2 26.3.1", "known_error": "We have no test on bands as narrow as its holes', whose masses depend strongly on the functional, and whose real carriers often hop as small polarons, while in our tests the electrons' masses of 12 semiconductors were 8% off HSE06's."}, "notes": ["A carrier's mass is the harmonic mean over directions.", "The distance to the next band is the least at one k-point, among the states within 0.1 eV of the edge.", "Coordinates of k are in the reciprocal axes of the conventional cell.", "The remaining notes are on the crystal's structure and ground state.", "A crystal with this formula and space group has been made, but this one began from another, predicted structure, and needn't have the same arrangement of atoms.", "r²SCAN puts Cu's and Ag's filled d levels too high, so such a compound's gap is typically 0.8 to 1.5 eV too narrow, and can close."], "caution": "The crystal's structure or ground state is in some doubt; see the notes after the results.", "structure": {"cell": {"a": 6.016, "b": 7.688, "c": 7.332, "alpha": 117.72, "beta": 94.44, "gamma": 93.9}, "sites": [["Ag", "2i", 0.093, 0.1997, 0.1991], ["Ag", "2i", 0.3735, 0.9943, 0.7866], ["Mo", "2i", 0.1076, 0.731, 0.2362], ["Mo", "2i", 0.3607, 0.5126, 0.7965], ["O", "2i", 0.0642, 0.5806, 0.8801], ["O", "2i", 0.1913, 0.2478, 0.7846], ["O", "2i", 0.2166, 0.95, 0.2385], ["O", "2i", 0.1646, 0.771, 0.4887], ["O", "2i", 0.312, 0.4059, 0.5332], ["O", "2i", 0.38, 0.5897, 0.1437], ["O", "2i", 0.4838, 0.7551, 0.8736]], "relaxed_in": "r²SCAN", "starting_structure": "a calculated one from the Alexandria database"}, "values": {"electron_mass_mₑ": 2.6, "electron_masses_by_direction_mₑ": {"at 4° from [1−10]": 1.0, "at 18° from [110]": 6.5, "at 2° from the normal to the ab plane": 25}, "electron_density_of_states_mass_mₑ": 6.2, "effective_density_of_conduction_states_at_300_K_per_cm3": 3.9e+20, "conduction_bottom_at": "near k = (0.41, 0.5, −0.25)", "distance_to_the_next_conduction_band_eV": 0.12, "hole_mass_mₑ": 3.4, "hole_masses_by_direction_mₑ": {"at 15° from the normal to the ac plane": 1.7, "at 17° from the normal to the bc plane": 4.6, "at 22° from c": 16}, "hole_density_of_states_mass_mₑ": 6.8, "effective_density_of_valence_states_at_300_K_per_cm3": 4.5e+20, "valence_top_at": "near k = (0.46, −0.29, 0.17)", "distance_to_the_next_valence_band_eV": 0.06}, "ground_state": {"method": "r²SCAN", "program": "dft", "energy_above_hull_meV_per_atom": 0, "magnetic_order": "none"}, "notes_on_the_results": {"notes": ["The remaining notes are on the crystal's structure and ground state.", "The crystal's relaxation moved far from the starting structure."]}, "run_times": {"this_property": ["r²SCAN single point with band energies, 5 runs (22 atoms, 36 k-points): from 11 s (bands at 264 k-points) to 27 s (bands at 320 k-points) on 16 vCPUs (AMD EPYC), summing to 98 s.", "r²SCAN single point with band energies (22 atoms, 36 k-points, bands at 2 k-points): 15 s on 4 vCPUs (AMD EPYC).", "BoltzTraP2, band interpolation and Boltzmann transport (22 atoms, 6 bands, 609 irreducible k-points): 6 s on 4 vCPUs (AMD EPYC).", "Together these used 28 vCPU-minutes."]}}